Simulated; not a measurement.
{"material": "ScSi on Cd₂SeTe(001)", "family": "semiconductors under one contact", "design": {"semiconductor": "Cd2SeTe", "face": "(001)", "contact": "ScSi"}, "name": "ScSi on Cd₂SeTe(001)", "semiconductor": "Cd2SeTe", "semiconductor_face": "(001)", "contact": "ScSi", "contact_structure": "CrB type", "contact_space_group": "Cmcm", "spin": "none, so any magnetic order is left out", "terminating_element": null, "segregated_element": null, "method": "Periodic cells of alternating semiconductor and contact, each with two interfaces and its own orientation of the contact, which takes the strain. The learned potential PET-MAD chose each cell's endings and arrangement. Our DFT code then relaxed all but the semiconductor's middle in r²SCAN (PAW, 480 eV). A barrier joins r²SCAN's Fermi level to the bulk's HSE06 band edges through the electrostatic potential in that middle, with spin–orbit coupling in the valence edge. It and the interface energy are means of the cell's two interfaces. The interface energy is against the bulk semiconductor and the strained contact, whose strain energy is the learned potential's, at the chemical potentials given, which are in the middle of any range that is left free, and against the pure element for any added atoms. That with no reservoir has each cell at the potentials that favour it least, of those that the two crystals allow with the difference between the two mixed elements held as given. A relaxation has settled once its forces are under 0.12 eV/Å and the next step promises under 0.03 eV, or once they are under 0.35 eV/Å and two steps have gained under 0.03 eV.", "check_against_measurements": {"summary": "The calculated electron barriers were compared with 84 published values, for cleanly laid metals and a few silicides on 16 semiconductors, and their difference between two semiconductors under one contact was 0.42 eV off (root mean square), or 0.38 eV without two partly finished cases. Diamond, SiC, GaN and ZnO were then set aside, as their barriers had been 0.6 to 1.2 eV off in separate checks of changing the contact, and on the other eleven it was 0.30 eV off, against 0.58 eV for predicting none, with barriers that were 0.16 eV too low on average, and nearly 0.4 eV on ZnS, ZnTe and CdTe. The difference between two contacts on one III–V crystal was worse than predicting none, and so was that between two nitrides or other such compounds on Si or Ge. On Ge, counting a later comparison, six of the seven contacts that were calculated under 0.35 eV measure 0.49 to 0.60. The ordered alloys, InAs, GaSb, AlSb, AlP, BP, BAs, BeTe, CdSe, the polar faces of CdS, compound contacts on any of these but Si and Ge, hole barriers, interface energies and the effect of changing the face are unchecked.", "properties": {"electron barrier": {"bar": "missed, with an error in a change of 0.42 eV, against a bar of 0.40 and 1.50 for predicting no change, once two partly finished cases are counted", "least_change_taken_as_resolved": "0.45 eV"}}, "failed": {"a barrier's change between two contacts on one III–V crystal": "an error in a change of 0.22 eV, against a bar of 0.40 and 0.17 for predicting no change", "a barrier's change between two nitrides or other such compounds on Si or Ge": "an error in a change of 0.36 eV, against a bar of 0.40 and 0.26 for predicting no change"}}, "notes": ["every interface is clean and at 0 K; the search lets the outer 3 to 4 Å of each crystal mix, which for a reactive metal can take up most or all of the contact, as that may be only 11 Å thick", "the search is short and can miss the lowest arrangement, and the barriers have no image lowering or band bending", "the k-mesh is shifted to leave out the zone's centre, so states at a band's very edge aren't sampled; a negative barrier means that the Fermi level lies in the band, and its size is rough", "VASP supplied the band edges' small steps from the k-mesh to the true extrema, and the spin–orbit shift", "the two mixed elements' chemical potentials differ as the energies of formation of CdSe and CdTe do, or as nearly as the contact allows", "Cd₂SeTe is an ordered crystal, which stands for the alloy with equal parts", "a parent compound's calculated gap is 0.2 to 0.4 eV too narrow, so this crystal's is probably narrower than the real alloy's"], "caution": "Some of these results are doubtful; see the notes after them.", "electron_barrier_eV": -0.2, "hole_barrier_eV": 1.3, "hse06_band_gap_eV": 1.1, "interface_energy_J_per_m2": -0.34, "interface_energy_with_no_reservoir_J_per_m2": 0.76, "values_are": "means over the cells", "cells_without_a_result": 0, "barrier_standard_error_eV": 0.38, "barrier_standard_error_is": "from the difference between a cell's two interfaces", "chemical_potentials_against_the_elements_eV": {"Cd": -0.55, "Se": -0.95, "Te": -0.55, "Sc": -0.89, "Si": -0.89}, "cells": [{"contact_face": "(110)", "contact_strains_percent": [6.0, -2.2], "area_angstrom2": 101.3, "formula": "Cd40Sc42Se27Si30Te20", "electron_barrier_eV": -0.23, "hole_barrier_eV": 1.32, "interface_energy_J_per_m2": -0.43, "rough_electron_barriers_at_the_semiconductors_upper_and_lower_faces_from_the_field_in_its_middle_eV": [-0.44, -0.01], "k_mesh": [4, 2, 1], "largest_force_eV_per_angstrom": 0.058, "relaxation_settled": true, "thickest_mixed_layer_angstrom": 1.9, "contact_atoms": 72, "contact_atoms_over_3.6_angstrom_from_the_semiconductors": 50, "structure_from_the_learned_potential": {"lattice_angstrom": [[4.5, 4.501, 0.0], [-13.501, 9.002, 0.0], [-4.521, 0.98, 40.289]], "species": ["Si", "Si", "Si", "Si", "Si", "Si", "Si", "Si", "Si", "Si", "Sc", "Sc", "Sc", "Sc", "Sc", "Sc", "Sc", "Sc", "Sc", "Sc", "Se", "Se", "Se", "Se", "Se", "Se", "Cd", "Cd", "Sc", "Cd", "Cd", "Cd", "Te", "Te", "Te", "Te", "Te", "Cd", "Cd", "Cd", "Cd", "Cd", "Se", "Se", "Se", "Se", "Se", "Cd", "Cd", "Cd", "Cd", "Cd", "Te", "Te", "Te", "Te", "Te", "Cd", "Cd", "Cd", "Cd", "Cd", "Se", "Se", "Se", "Se", "Se", "Cd", "Cd", "Cd", "Cd", "Cd", "Te", "Te", "Te", "Te", "Te", "Cd", "Cd", "Cd", "Cd", "Cd", "Se", "Se", "Se", "Se", "Se", "Cd", "Cd", "Cd", "Cd", "Cd", "Te", "Te", "Te", "Te", "Te", "Cd", "Cd", "Cd", "Sc", "Cd", "Cd", "Se", "Se", "Se", "Se", "Se", "Se", "Sc", "Sc", "Sc", "Sc", "Sc", "Sc", "Sc", "Sc", "Sc", "Sc", "Si", "Si", "Si", "Si", "Si", "Si", "Si", "Si", "Si", "Si", "Sc", "Sc", "Sc", "Sc", "Sc", "Sc", "Sc", "Sc", "Sc", "Sc", "Si", "Si", "Si", "Si", "Si", "Si", "Si", "Si", "Si", "Si", "Sc", "Sc", "Sc", "Sc", "Sc", "Sc", "Sc", "Sc", "Sc", "Sc"], "cartesian_positions_angstrom": [[0.549, 4.38, -18.214], [-12.071, 9.724, -18.165], [-4.81, 3.51, -18.148], [-5.727, 7.046, -18.093], [-6.677, 10.618, -18.079], [-6.815, 4.96, -17.628], [-1.307, 5.866, -17.592], [-7.757, 8.516, -17.587], [-8.631, 12.159, -17.59], [-0.436, 2.28, -17.494], [2.288, 2.868, -16.708], [1.49, 6.423, -16.644], [-4.901, 9.098, -16.469], [-10.42, 8.181, -16.476], [-3.888, 5.499, -16.455], [-1.669, 7.717, -15.661], [-7.095, 6.729, -15.6], [-8.127, 10.284, -15.55], [-0.674, 4.22, -15.492], [0.137, 0.43, -15.48], [-10.631, 10.294, -14.748], [1.932, 4.604, -14.678], [-5.442, 5.225, -14.18], [-6.39, 8.754, -14.072], [-7.603, 12.181, -13.994], [-2.07, 5.864, -13.888], [-9.475, 6.756, -13.877], [-3.2, 2.984, -13.828], [-4.232, 7.406, -13.423], [-11.086, 11.088, -12.06], [-7.149, 5.471, -11.79], [-1.954, 7.37, -11.443], [-0.196, 2.206, -11.356], [0.655, 6.755, -11.01], [-9.379, 6.861, -10.954], [-8.659, 11.236, -10.92], [-4.745, 6.697, -10.669], [0.118, 4.306, -9.49], [-0.068, 0.058, -9.41], [-9.111, 9.129, -9.2], [-4.672, 9.141, -9.175], [-4.359, 4.334, -9.11], [-11.362, 9.02, -7.797], [-6.77, 4.479, -7.86], [-6.865, 8.996, -7.726], [2.241, 4.497, -7.852], [-2.064, 4.508, -7.822], [-6.75, 11.252, -6.324], [-2.25, 6.751, -6.324], [-6.75, 6.751, -6.324], [-11.251, 11.252, -6.324], [-2.25, 2.25, -6.324], [-9.0, 6.751, -4.631], [0.0, 6.751, -4.631], [-4.5, 6.751, -4.631], [-9.0, 11.252, -4.631], [0.0, 2.25, -4.631], [-9.0, 9.002, -2.94], [-4.5, 4.501, -2.94], [-4.5, 9.002, -2.94], [0.0, 0.0, -2.94], [0.0, 4.501, -2.94], [-11.251, 9.002, -1.47], [-6.75, 4.501, -1.47], [-6.75, 9.002, -1.47], [2.25, 4.501, -1.47], [-2.25, 4.501, -1.47], [-6.75, 11.252, 0.0], [-2.25, 6.751, 0.0], [-6.75, 6.751, 0.0], [-11.251, 11.252, 0.0], [-2.25, 2.25, 0.0], [-9.0, 6.751, 1.693], [0.0, 6.751, 1.693], [-4.5, 6.751, 1.693], [-9.0, 11.252, 1.693], [0.0, 2.25, 1.693], [-9.0, 9.002, 3.384], [-4.5, 4.501, 3.384], [-4.5, 9.002, 3.384], [0.0, 0.0, 3.384], [0.0, 4.501, 3.384], [-11.251, 9.002, 4.854], [-6.75, 4.501, 4.854], [-6.75, 9.002, 4.854], [2.25, 4.501, 4.854], [-2.25, 4.501, 4.854], [-6.75, 11.252, 6.324], [-2.25, 6.751, 6.324], [-6.75, 6.751, 6.324], [-11.251, 11.252, 6.324], [-2.25, 2.25, 6.324], [-9.044, 6.833, 7.97], [0.017, 6.601, 8.002], [-4.515, 6.767, 7.993], [-9.038, 11.044, 8.195], [0.126, 2.462, 8.23], [-4.655, 4.449, 9.502], [-4.797, 9.051, 9.579], [4.376, 4.576, 9.778], [2.329, 2.557, 10.142], [-8.355, 8.414, 10.267], [-1.192, 5.516, 10.385], [-6.973, 4.654, 10.792], [-11.168, 9.567, 11.863], [1.366, 4.211, 11.956], [-5.778, 10.452, 11.96], [-3.856, 3.347, 12.02], [-4.825, 6.93, 12.096], [-7.523, 6.47, 12.7], [-8.421, 10.064, 12.746], [4.088, 4.643, 12.736], [-2.165, 7.413, 12.762], [-1.289, 3.822, 12.815], [1.926, 2.369, 13.87], [-10.665, 7.786, 13.87], [1.044, 5.993, 13.928], [-5.264, 8.712, 13.956], [-4.352, 5.11, 13.967], [-8.758, 11.918, 14.742], [-0.667, 2.007, 14.75], [-7.866, 8.322, 14.771], [-1.563, 5.645, 14.806], [-6.971, 4.746, 14.805], [-9.77, 9.835, 15.415], [2.832, 4.418, 15.43], [-8.87, 6.265, 15.459], [-2.554, 3.544, 15.475], [-3.453, 7.162, 15.496], [-6.098, 6.813, 16.46], [-7.012, 10.406, 16.422], [-12.407, 9.479, 16.408], [0.204, 4.072, 16.424], [-0.683, 7.698, 16.454], [-2.83, 5.383, 17.504], [-3.738, 9.005, 17.494], [-9.148, 8.088, 17.478], [-10.048, 11.658, 17.468], [-1.94, 1.754, 17.479], [-5.456, 5.05, 18.49], [-6.373, 8.66, 18.493], [-7.279, 12.238, 18.491], [0.823, 2.314, 18.487], [-0.06, 5.92, 18.485], [-1.97, 7.459, 19.077], [-7.375, 6.555, 19.084], [-8.291, 10.131, 19.081], [-0.194, 0.213, 19.073], [-1.082, 3.824, 19.077], [-4.601, 7.133, 20.072], [-5.507, 10.722, 20.085], [-10.921, 9.787, 20.11], [1.686, 4.362, 20.091], [-3.702, 3.485, 20.08], [-1.364, 5.713, 21.106], [-6.736, 4.791, 21.132], [-7.654, 8.361, 21.152], [-8.594, 11.948, 21.134], [-0.488, 2.042, 21.126]]}, "structure_relaxed_in_r2scan": {"lattice_angstrom": [[4.5, 4.501, 0.0], [-13.501, 9.002, 0.0], [-4.484, 1.0, 40.31]], "species": ["Si", "Si", "Si", "Si", "Si", "Si", "Si", "Si", "Si", "Si", "Sc", "Sc", "Sc", "Sc", "Sc", "Sc", "Sc", "Sc", "Sc", "Sc", "Se", "Se", "Se", "Se", "Se", "Se", "Cd", "Cd", "Sc", "Cd", "Cd", "Cd", "Te", "Te", "Te", "Te", "Te", "Cd", "Cd", "Cd", "Cd", "Cd", "Se", "Se", "Se", "Se", "Se", "Cd", "Cd", "Cd", "Cd", "Cd", "Te", "Te", "Te", "Te", "Te", "Cd", "Cd", "Cd", "Cd", "Cd", "Se", "Se", "Se", "Se", "Se", "Cd", "Cd", "Cd", "Cd", "Cd", "Te", "Te", "Te", "Te", "Te", "Cd", "Cd", "Cd", "Cd", "Cd", "Se", "Se", "Se", "Se", "Se", "Cd", "Cd", "Cd", "Cd", "Cd", "Te", "Te", "Te", "Te", "Te", "Cd", "Cd", "Cd", "Sc", "Cd", "Cd", "Se", "Se", "Se", "Se", "Se", "Se", "Sc", "Sc", "Sc", "Sc", "Sc", "Sc", "Sc", "Sc", "Sc", "Sc", "Si", "Si", "Si", "Si", "Si", "Si", "Si", "Si", "Si", "Si", "Sc", "Sc", "Sc", "Sc", "Sc", "Sc", "Sc", "Sc", "Sc", "Sc", "Si", "Si", "Si", "Si", "Si", "Si", "Si", "Si", "Si", "Si", "Sc", "Sc", "Sc", "Sc", "Sc", "Sc", "Sc", "Sc", "Sc", "Sc"], "cartesian_positions_angstrom": [[0.57, 4.366, -18.214], [-12.053, 9.715, -18.182], [-4.795, 3.508, -18.157], [-5.717, 7.05, -18.113], [-6.662, 10.615, -18.092], [-6.807, 4.969, -17.615], [-1.309, 5.88, -17.588], [-7.738, 8.517, -17.569], [-8.621, 12.139, -17.592], [-0.442, 2.272, -17.491], [2.279, 2.839, -16.7], [1.474, 6.402, -16.645], [-4.93, 9.109, -16.474], [-10.431, 8.194, -16.497], [-3.901, 5.522, -16.452], [-1.633, 7.74, -15.666], [-7.036, 6.735, -15.608], [-8.081, 10.323, -15.559], [-0.665, 4.228, -15.525], [0.149, 0.394, -15.523], [-10.559, 10.312, -14.729], [1.918, 4.608, -14.664], [-5.419, 5.226, -14.144], [-6.398, 8.779, -14.047], [-7.555, 12.235, -13.975], [-2.047, 5.871, -13.912], [-9.459, 6.737, -13.912], [-3.184, 3.003, -13.845], [-4.216, 7.428, -13.452], [-11.095, 11.084, -12.102], [-7.204, 5.465, -11.8], [-1.982, 7.384, -11.442], [-0.195, 2.214, -11.304], [0.625, 6.745, -10.964], [-9.431, 6.865, -10.908], [-8.688, 11.25, -10.893], [-4.791, 6.677, -10.677], [0.116, 4.311, -9.456], [-0.072, 0.061, -9.385], [-9.113, 9.126, -9.191], [-4.679, 9.116, -9.197], [-4.359, 4.34, -9.104], [-11.365, 9.02, -7.763], [-6.775, 4.474, -7.831], [-6.862, 8.995, -7.705], [2.238, 4.501, -7.809], [-2.069, 4.508, -7.788], [-6.75, 11.252, -6.324], [-2.25, 6.751, -6.324], [-6.75, 6.751, -6.324], [-11.251, 11.252, -6.324], [-2.25, 2.25, -6.324], [-9.0, 6.751, -4.631], [0.0, 6.751, -4.631], [-4.5, 6.751, -4.631], [-9.0, 11.252, -4.631], [0.0, 2.25, -4.631], [-9.0, 9.002, -2.94], [-4.5, 4.501, -2.94], [-4.5, 9.002, -2.94], [0.0, 0.0, -2.94], [0.0, 4.501, -2.94], [-11.251, 9.002, -1.47], [-6.75, 4.501, -1.47], [-6.75, 9.002, -1.47], [2.25, 4.501, -1.47], [-2.25, 4.501, -1.47], [-6.75, 11.252, 0.0], [-2.25, 6.751, 0.0], [-6.75, 6.751, 0.0], [-11.251, 11.252, 0.0], [-2.25, 2.25, 0.0], [-9.0, 6.751, 1.693], [0.0, 6.751, 1.693], [-4.5, 6.751, 1.693], [-9.0, 11.252, 1.693], [0.0, 2.25, 1.693], [-9.0, 9.002, 3.384], [-4.5, 4.501, 3.384], [-4.5, 9.002, 3.384], [0.0, 0.0, 3.384], [0.0, 4.501, 3.384], [-11.251, 9.002, 4.854], [-6.75, 4.501, 4.854], [-6.75, 9.002, 4.854], [2.25, 4.501, 4.854], [-2.25, 4.501, 4.854], [-6.75, 11.252, 6.324], [-2.25, 6.751, 6.324], [-6.75, 6.751, 6.324], [-11.251, 11.252, 6.324], [-2.25, 2.25, 6.324], [-9.05, 6.82, 7.961], [0.022, 6.608, 7.992], [-4.513, 6.775, 7.99], [-9.053, 11.018, 8.155], [0.134, 2.452, 8.232], [-4.648, 4.45, 9.516], [-4.82, 9.058, 9.62], [4.434, 4.548, 9.768], [2.375, 2.574, 10.211], [-8.369, 8.394, 10.284], [-1.237, 5.543, 10.388], [-6.97, 4.651, 10.755], [-11.192, 9.523, 11.838], [1.311, 4.207, 11.942], [-5.801, 10.439, 11.945], [-3.867, 3.333, 11.995], [-4.838, 6.928, 12.084], [-7.53, 6.451, 12.712], [-8.48, 10.096, 12.735], [4.033, 4.627, 12.743], [-2.211, 7.41, 12.775], [-1.32, 3.81, 12.831], [1.952, 2.356, 13.841], [-10.636, 7.784, 13.855], [1.04, 5.995, 13.922], [-5.259, 8.713, 13.947], [-4.349, 5.102, 13.955], [-8.752, 11.914, 14.743], [-0.669, 2.0, 14.746], [-7.879, 8.324, 14.75], [-1.57, 5.643, 14.796], [-6.982, 4.742, 14.8], [-9.795, 9.842, 15.41], [2.808, 4.414, 15.418], [-8.897, 6.266, 15.455], [-2.578, 3.541, 15.466], [-3.479, 7.156, 15.492], [-6.138, 6.812, 16.457], [-7.046, 10.396, 16.425], [-12.445, 9.477, 16.416], [0.159, 4.067, 16.427], [-0.722, 7.693, 16.455], [-2.81, 5.394, 17.499], [-3.716, 9.016, 17.491], [-9.122, 8.1, 17.469], [-10.023, 11.667, 17.464], [-1.92, 1.761, 17.468], [-5.441, 5.054, 18.484], [-6.354, 8.662, 18.485], [-7.259, 12.242, 18.48], [0.844, 2.317, 18.474], [-0.042, 5.924, 18.471], [-1.966, 7.461, 19.104], [-7.368, 6.561, 19.103], [-8.283, 10.137, 19.096], [-0.187, 0.22, 19.089], [-1.08, 3.831, 19.092], [-4.603, 7.134, 20.096], [-5.508, 10.723, 20.093], [-10.928, 9.794, 20.121], [1.685, 4.361, 20.103], [-3.701, 3.486, 20.097], [-1.288, 5.708, 21.116], [-6.67, 4.814, 21.148], [-7.585, 8.389, 21.16], [-8.528, 11.97, 21.142], [-0.424, 2.064, 21.136]]}}, {"contact_face": "(021)", "contact_strains_percent": [6.3, 3.4], "area_angstrom2": 81.0, "formula": "Cd31Sc32Se21Si24Te16", "electron_barrier_eV": -0.17, "hole_barrier_eV": 1.27, "interface_energy_J_per_m2": -0.24, "rough_electron_barriers_at_the_semiconductors_upper_and_lower_faces_from_the_field_in_its_middle_eV": [-0.9, 0.55], "k_mesh": [4, 4, 1], "largest_force_eV_per_angstrom": 0.033, "relaxation_settled": true, "thickest_mixed_layer_angstrom": 2.0, "contact_atoms": 56, "contact_atoms_over_3.6_angstrom_from_the_semiconductors": 40, "structure_from_the_learned_potential": {"lattice_angstrom": [[9.0, 0.0, 0.0], [0.0, 9.002, 0.0], [2.12, 2.545, 40.852]], "species": ["Sc", "Sc", "Sc", "Sc", "Sc", "Sc", "Si", "Si", "Si", "Si", "Si", "Si", "Sc", "Sc", "Sc", "Sc", "Sc", "Sc", "Se", "Se", "Se", "Cd", "Se", "Te", "Cd", "Sc", "Te", "Te", "Te", "Cd", "Cd", "Cd", "Cd", "Cd", "Se", "Se", "Se", "Se", "Cd", "Cd", "Cd", "Cd", "Te", "Te", "Te", "Te", "Cd", "Cd", "Cd", "Cd", "Se", "Se", "Se", "Se", "Cd", "Cd", "Cd", "Cd", "Te", "Te", "Te", "Te", "Cd", "Cd", "Cd", "Cd", "Se", "Se", "Se", "Se", "Cd", "Cd", "Cd", "Cd", "Te", "Te", "Te", "Te", "Cd", "Cd", "Cd", "Cd", "Se", "Se", "Sc", "Se", "Se", "Se", "Sc", "Sc", "Sc", "Sc", "Sc", "Sc", "Si", "Si", "Si", "Si", "Si", "Si", "Sc", "Sc", "Sc", "Sc", "Sc", "Sc", "Si", "Si", "Si", "Si", "Si", "Si", "Sc", "Sc", "Sc", "Sc", "Sc", "Sc", "Si", "Si", "Si", "Si", "Si", "Si"], "cartesian_positions_angstrom": [[2.347, 2.659, -18.928], [5.353, 8.644, -18.914], [8.37, 5.652, -18.894], [5.956, 3.256, -18.725], [8.96, 0.249, -18.726], [2.96, 6.249, -18.675], [8.592, 2.894, -17.614], [5.635, 5.893, -17.594], [2.582, 8.896, -17.584], [4.28, 1.604, -17.098], [7.317, 7.602, -17.064], [1.278, 4.552, -17.01], [1.562, 1.84, -15.969], [3.961, 4.182, -15.97], [6.907, 1.209, -15.96], [4.591, 7.892, -15.908], [7.638, 4.905, -15.859], [0.872, 7.34, -15.75], [3.116, 6.307, -14.585], [6.078, 3.408, -14.429], [0.009, 0.62, -14.326], [1.404, 4.056, -13.97], [5.53, 0.028, -13.817], [8.576, 6.062, -13.448], [3.502, 2.194, -13.372], [7.037, 1.772, -12.579], [4.125, 6.681, -11.108], [0.24, 2.309, -10.907], [4.782, 2.196, -10.85], [1.365, 6.743, -10.562], [8.967, 8.857, -9.296], [4.468, 8.781, -9.314], [4.441, 4.605, -9.3], [8.894, 4.641, -9.266], [6.727, 8.976, -7.829], [6.682, 4.524, -7.803], [2.253, 0.004, -7.777], [2.211, 4.495, -7.777], [6.75, 6.751, -6.324], [6.75, 2.25, -6.324], [2.25, 6.751, -6.324], [2.25, 2.25, -6.324], [0.0, 6.751, -4.631], [0.0, 2.25, -4.631], [4.5, 6.751, -4.631], [4.5, 2.25, -4.631], [0.0, 0.0, -2.94], [0.0, 4.501, -2.94], [4.5, 0.0, -2.94], [4.5, 4.501, -2.94], [6.75, 9.002, -1.47], [6.75, 4.501, -1.47], [2.25, 0.0, -1.47], [2.25, 4.501, -1.47], [6.75, 6.751, 0.0], [6.75, 2.25, 0.0], [2.25, 6.751, 0.0], [2.25, 2.25, 0.0], [0.0, 6.751, 1.693], [0.0, 2.25, 1.693], [4.5, 6.751, 1.693], [4.5, 2.25, 1.693], [0.0, 0.0, 3.384], [0.0, 4.501, 3.384], [4.5, 0.0, 3.384], [4.5, 4.501, 3.384], [6.75, 9.002, 4.854], [6.75, 4.501, 4.854], [2.25, 0.0, 4.854], [2.25, 4.501, 4.854], [6.75, 6.751, 6.324], [6.75, 2.25, 6.324], [2.25, 6.751, 6.324], [2.25, 2.25, 6.324], [0.002, 6.758, 8.099], [-0.004, 2.248, 8.012], [4.502, 6.721, 8.3], [4.499, 2.237, 7.939], [0.231, 0.112, 9.633], [8.769, 4.397, 9.619], [4.826, 0.108, 9.854], [4.155, 4.34, 9.878], [7.179, 8.678, 11.396], [1.811, 4.784, 11.403], [0.02, 6.753, 11.591], [4.466, 2.207, 11.571], [1.908, 8.65, 11.738], [7.182, 4.873, 11.796], [2.683, 6.47, 13.467], [5.742, 3.416, 13.488], [8.768, 0.451, 13.505], [6.373, 7.049, 13.58], [0.304, 4.077, 13.639], [3.305, 1.086, 13.655], [8.963, 6.699, 14.485], [5.933, 0.649, 14.645], [2.933, 3.68, 14.65], [4.665, 5.392, 15.08], [7.656, 2.376, 15.122], [1.65, 8.365, 15.207], [4.29, 7.993, 16.182], [1.274, 2.009, 16.195], [7.286, 5.021, 16.216], [1.902, 5.622, 16.443], [7.892, 8.626, 16.451], [4.898, 2.62, 16.453], [7.539, 2.263, 17.543], [1.526, 8.247, 17.566], [4.542, 5.27, 17.52], [0.243, 3.971, 17.979], [3.242, 0.954, 17.988], [6.245, 6.972, 17.986], [5.879, 0.598, 19.094], [8.866, 6.59, 19.084], [2.88, 3.598, 19.08], [3.504, 7.213, 19.297], [6.485, 4.215, 19.289], [0.496, 1.221, 19.29], [0.12, 3.846, 20.38], [3.127, 0.835, 20.393], [6.124, 6.855, 20.389], [1.821, 5.552, 20.835], [4.821, 2.54, 20.848], [7.838, 8.546, 20.847]]}, "structure_relaxed_in_r2scan": {"lattice_angstrom": [[9.0, 0.0, 0.0], [0.0, 9.002, 0.0], [2.128, 2.569, 40.865]], "species": ["Sc", "Sc", "Sc", "Sc", "Sc", "Sc", "Si", "Si", "Si", "Si", "Si", "Si", "Sc", "Sc", "Sc", "Sc", "Sc", "Sc", "Se", "Se", "Se", "Cd", "Se", "Te", "Cd", "Sc", "Te", "Te", "Te", "Cd", "Cd", "Cd", "Cd", "Cd", "Se", "Se", "Se", "Se", "Cd", "Cd", "Cd", "Cd", "Te", "Te", "Te", "Te", "Cd", "Cd", "Cd", "Cd", "Se", "Se", "Se", "Se", "Cd", "Cd", "Cd", "Cd", "Te", "Te", "Te", "Te", "Cd", "Cd", "Cd", "Cd", "Se", "Se", "Se", "Se", "Cd", "Cd", "Cd", "Cd", "Te", "Te", "Te", "Te", "Cd", "Cd", "Cd", "Cd", "Se", "Se", "Sc", "Se", "Se", "Se", "Sc", "Sc", "Sc", "Sc", "Sc", "Sc", "Si", "Si", "Si", "Si", "Si", "Si", "Sc", "Sc", "Sc", "Sc", "Sc", "Sc", "Si", "Si", "Si", "Si", "Si", "Si", "Sc", "Sc", "Sc", "Sc", "Sc", "Sc", "Si", "Si", "Si", "Si", "Si", "Si"], "cartesian_positions_angstrom": [[2.35, 2.671, -18.875], [5.366, 8.639, -18.893], [8.368, 5.656, -18.873], [5.957, 3.256, -18.738], [8.951, 0.252, -18.734], [2.972, 6.253, -18.684], [8.584, 2.904, -17.59], [5.636, 5.89, -17.586], [2.569, 8.88, -17.564], [4.28, 1.589, -17.08], [7.318, 7.6, -17.044], [1.269, 4.554, -16.975], [1.59, 1.866, -15.968], [3.993, 4.189, -16.004], [6.914, 1.216, -15.943], [4.638, 7.926, -15.896], [7.66, 4.981, -15.828], [0.879, 7.361, -15.747], [3.13, 6.316, -14.654], [6.086, 3.431, -14.451], [0.039, 0.639, -14.324], [1.51, 4.069, -13.943], [5.568, 0.011, -13.763], [8.626, 6.04, -13.36], [3.567, 2.085, -13.456], [7.04, 1.807, -12.606], [4.054, 6.709, -11.102], [0.251, 2.255, -10.871], [4.779, 2.235, -10.85], [1.239, 6.719, -10.685], [8.964, 8.831, -9.262], [4.44, 8.823, -9.323], [4.432, 4.626, -9.309], [8.907, 4.566, -9.224], [6.713, 8.977, -7.806], [6.679, 4.522, -7.783], [2.25, 0.008, -7.742], [2.22, 4.492, -7.749], [6.75, 6.751, -6.324], [6.75, 2.25, -6.324], [2.25, 6.751, -6.324], [2.25, 2.25, -6.324], [0.0, 6.751, -4.631], [0.0, 2.25, -4.631], [4.5, 6.751, -4.631], [4.5, 2.25, -4.631], [0.0, 0.0, -2.94], [0.0, 4.501, -2.94], [4.5, 0.0, -2.94], [4.5, 4.501, -2.94], [6.75, 9.002, -1.47], [6.75, 4.501, -1.47], [2.25, 0.0, -1.47], [2.25, 4.501, -1.47], [6.75, 6.751, 0.0], [6.75, 2.25, 0.0], [2.25, 6.751, 0.0], [2.25, 2.25, 0.0], [0.0, 6.751, 1.693], [0.0, 2.25, 1.693], [4.5, 6.751, 1.693], [4.5, 2.25, 1.693], [0.0, 0.0, 3.384], [0.0, 4.501, 3.384], [4.5, 0.0, 3.384], [4.5, 4.501, 3.384], [6.75, 9.002, 4.854], [6.75, 4.501, 4.854], [2.25, 0.0, 4.854], [2.25, 4.501, 4.854], [6.75, 6.751, 6.324], [6.75, 2.25, 6.324], [2.25, 6.751, 6.324], [2.25, 2.25, 6.324], [0.002, 6.763, 8.021], [-0.002, 2.272, 8.022], [4.498, 6.723, 8.285], [4.502, 2.233, 7.92], [0.238, 0.078, 9.624], [8.694, 4.454, 9.644], [4.84, 0.114, 9.868], [4.09, 4.323, 9.866], [7.161, 8.63, 11.365], [1.807, 4.785, 11.395], [0.003, 6.736, 11.647], [4.421, 2.198, 11.524], [1.858, 8.641, 11.78], [7.181, 4.844, 11.908], [2.654, 6.443, 13.491], [5.673, 3.345, 13.518], [8.706, 0.413, 13.528], [6.363, 7.07, 13.621], [0.341, 4.078, 13.668], [3.304, 1.101, 13.668], [8.959, 6.694, 14.536], [5.927, 0.665, 14.641], [2.945, 3.677, 14.663], [4.656, 5.398, 15.108], [7.652, 2.373, 15.149], [1.654, 8.377, 15.218], [4.276, 7.987, 16.218], [1.249, 2.001, 16.228], [7.269, 5.009, 16.244], [1.919, 5.61, 16.458], [7.868, 8.652, 16.464], [4.903, 2.63, 16.471], [7.53, 2.27, 17.586], [1.51, 8.244, 17.592], [4.542, 5.272, 17.562], [0.241, 3.984, 18.005], [3.234, 0.957, 18.004], [6.246, 6.982, 18.008], [5.87, 0.608, 19.127], [8.862, 6.595, 19.117], [2.877, 3.608, 19.12], [3.525, 7.249, 19.31], [6.504, 4.249, 19.311], [0.525, 1.258, 19.312], [0.135, 3.874, 20.403], [3.144, 0.869, 20.414], [6.146, 6.889, 20.403], [1.844, 5.588, 20.861], [4.843, 2.58, 20.862], [7.864, 8.584, 20.859]]}}], "notes_on_the_results": {"notes": ["in cells 1 and 2 the two interfaces together are rich in the semiconductor's anions, as the search could choose among a face's endings and add atoms; a real contact with fewer to draw on could have another barrier", "at electron barriers under 0.14 eV the Fermi level is inside r²SCAN's own conduction band, whose electrons may hold the barrier up", "in all of its cells the two crystals have mixed, so the interface isn't abrupt: the barrier there is that of the mixed layer found, and not of the contact's own crystal and face, and the interface energy includes the heat of that reaction, as far as this thin cell and short search let it go", "the search could add or remove atoms at the chemical potentials given, as if from a reservoir, and the interface energy includes what that gained; had the two crystals been their only source, with pure elements left over or the alloy's proportions shifted, the same cells would give 0.76 J/m², or less if those elements reacted in turn", "along (001) this ordered alloy is a stack of pure planes, and the search tried only three of each face's four endings, so which parent compound's layer meets the contact, and a surplus of up to a plane, may come from that limit or from only a slight preference"]}, "run_times": ["structure search with the learned potential PET-MAD, 2 runs (124 to 159 atoms): 599 to 797 s each on 16 vCPUs (AMD EPYC, Intel Xeon).", "r²SCAN relaxation in our DFT code, 2 runs (124 to 159 atoms): 249 to 511 s each on 16 vCPUs (AMD EPYC, Intel Xeon).", "r²SCAN single point in our DFT code (159 atoms): 1,189 s on 60 vCPUs (Intel Xeon).", "r²SCAN single point in our DFT code (124 atoms): 250 s on 16 vCPUs (AMD EPYC)."]}